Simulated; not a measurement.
{"material": "amorphous SiO₂/largely crystalline HfO₂ with an oxide layer of 75% P and 25% Po", "family": "dipole layers between amorphous silica and largely crystalline hafnia", "design": {"dopant": "P", "codopant": "Po", "share": 25}, "added_cations_1e14_per_cm2": {"P": 5.44, "Po": 1.81}, "method": "Learned potentials made this structure. NEP89 quenched the two films, and PET-MAD relaxed them, and then, with every mass set to 25 u, melted the middle of the stack at 5000 K, held it at 3200 K for 4.5 ps, cooled it to 1400 K in 9 ps and then to 100 K, and relaxed it. r²SCAN at 500 eV (PAW, Γ point, dipole correction) then relaxed it for up to 12 steps, towards 0.12 eV/Å. Atoms tagged 0 stayed where the potentials put them, and those tagged 2 moved as one body. The undoped stacks' and crystalline oxides' values were calculated beforehand in the DFT code, with the same PAW files. A threshold shift is the vacuum step of a blank, which is the same stack with a layer of HfO₂, less this stack's. In trials with P alone, no chain of bonds joined the silica to the hafnia in 3 of 16 cells. The shift of such a cell is that of two separate faces with the oxide between them, and not of a bonded gate stack.", "check_against_measurements": "This method missed its check: for six elements, differences between mean shifts were 0.32 V off, where 0.25 was allowed and predicting no change gives 0.44. That supports a large change's direction, and not its size. The other quantities are unchecked. No measured shift was compared for P. No measured shift was compared for Po.", "limits": "There is no silicon channel, gate metal or fixed charge, and the layer was put at the interface by hand. The potentials have no explicit long-range electrostatics. PET-MAD's energies favour large dipoles more than r²SCAN's do, so it probably exaggerates differences between layers. The slab's free faces can set its gap. The melt's height is fixed by an assumed volume for each oxide, which the added thickness mostly repeats.", "note": "This is one small glass. Its step scatters from glass to glass by 0.6 to 1.2 V, depending on the layer, so only the mean of many is a prediction. A state's shares are as the DFT code divides it among the atoms, and another division would give other shares.", "zero_of_the_shifts": "The blank only adds HfO₂ to HfO₂, which should shift nothing, yet its vacuum step lies 0.26 ± 0.05 V from that of the stack with no layer, for an unknown cause. So the zero of these shifts is unsure by about that much, and those from the blank were mostly more negative than the measured ones.", "threshold_shift_of_all_cells_V": {"mean": -1.216, "standard_error": 0.086, "cells": 121, "mean_from_the_stack_with_no_layer": -0.967}, "r2SCAN": {"vacuum_step_hafnia_less_silica_eV": -1.944, "slab_gap_eV": 3.831, "highest_filled_state_shares": {"Si": 0.0, "O": 0.94, "Hf": 0.01, "P": 0.04, "Po": 0.0}, "lowest_empty_state_shares": {"Si": 0.0, "O": 0.39, "Hf": 0.61, "P": 0.0, "Po": 0.0}, "threshold_shift_V": -0.148, "largest_force_left_eV_per_angstrom": 0.118, "dopants": {"P": {"effective_coordination_number": 3.86, "oxygen_bond_angstrom": 1.54, "share_of_its_oxygens_on_Si": 0.14, "share_of_its_oxygens_on_Hf": 0.64}, "Po": {"effective_coordination_number": 3.66, "oxygen_bond_angstrom": 2.053, "share_of_its_oxygens_on_Si": 0.33, "share_of_its_oxygens_on_Hf": 0.17}}, "Si_O_Si_bridges": 45, "oxygens_on_one_Si": 6, "O_O_bonds": 0}, "structure_from_the_learned_potentials": {"cell_angstrom": [10.5, 10.5, 30.0], "elements": "Si O Si Si Si O O O O Si O O Si O O O O O Si O O Si O O Si Si O Si O Si O O O O Si O O Si O Si O O O Si Si O Si Si Si O Si O O O Si O O O O O O O O Si O O O O O Si O O O Hf Hf Hf Hf Hf Hf O Hf O Hf O O O O O Hf Hf O O O O Hf O O O Hf O O O O O Hf O O O O Hf Hf Hf Hf O O O O O O O O Hf O Hf O O O Hf O O O O Hf O O O O Hf O Hf O O Hf O O O P O O O O O O O O O P O Po O O P P Po O O P P O O O", "tags": "111101100011101111100011001001100010010001111001001111000110010000110111121221211111212122211222211112121211212212112211112112211122112222221222111111111111111111111111111", "positions_angstrom": [[8.949, 8.526, 11.721], [9.646, 9.992, 11.864], [6.282, 7.584, 12.805], [2.456, 7.543, 9.367], [8.864, 7.868, 6.232], [0.004, 2.003, 11.737], [0.221, 4.783, 11.517], [5.533, 2.681, 6.569], [7.373, 4.471, 5.929], [2.384, 2.802, 8.785], [1.618, 6.437, 13.122], [8.606, 3.627, 10.288], [5.607, 4.952, 11.624], [10.433, 10.126, 8.46], [5.169, 10.388, 10.424], [8.928, 1.083, 9.739], [8.459, 8.442, 10.183], [3.467, 1.831, 9.579], [7.56, 7.557, 9.19], [9.747, 3.645, 5.28], [7.304, 3.575, 8.373], [9.928, 2.061, 5.66], [6.533, 6.208, 11.971], [9.999, 7.326, 11.968], [4.35, 5.27, 8.689], [6.373, 3.944, 7.08], [3.311, 8.758, 10.029], [0.784, 9.171, 7.448], [3.167, 4.187, 8.57], [0.732, 6.302, 11.766], [2.292, 3.303, 11.836], [6.188, 0.344, 5.55], [8.029, 0.079, 7.396], [1.421, 7.861, 8.133], [0.844, 3.294, 11.214], [2.064, 2.247, 7.321], [4.922, 0.519, 7.903], [7.328, 2.676, 10.848], [10.311, 8.581, 6.311], [8.949, 4.845, 6.062], [3.718, 6.763, 8.768], [0.203, 7.242, 15.257], [7.682, 8.417, 12.715], [8.452, 4.559, 8.945], [4.931, 1.116, 9.424], [1.906, 10.106, 6.764], [2.13, 1.106, 6.188], [9.327, 0.981, 11.338], [5.07, 1.144, 6.403], [5.334, 5.141, 7.42], [4.907, 8.804, 10.43], [4.413, 4.657, 12.679], [6.154, 2.076, 9.867], [7.844, 5.973, 9.44], [7.746, 10.481, 5.79], [3.649, 1.097, 5.604], [9.071, 6.394, 5.557], [5.121, 5.021, 10.084], [6.516, 3.64, 11.841], [9.815, 1.931, 7.289], [0.899, 1.515, 5.189], [5.376, 2.252, 14.496], [9.45, 4.824, 7.619], [9.256, 0.728, 8.228], [8.181, 7.773, 7.717], [7.981, 8.925, 5.35], [1.632, 6.744, 10.494], [7.919, 1.565, 11.878], [8.751, 1.072, 5.073], [1.675, 6.732, 14.682], [6.011, 8.027, 9.455], [1.017, 3.043, 9.596], [10.446, 6.749, 19.545], [7.041, 9.115, 24.498], [5.26, 7.992, 18.663], [8.791, 6.531, 23.399], [5.289, 1.279, 23.397], [3.624, 5.137, 20.791], [5.289, 6.528, 23.4], [5.104, 8.33, 11.958], [7.057, 5.11, 20.756], [5.875, 2.756, 17.591], [6.234, 5.832, 15.674], [8.377, 6.294, 15.186], [1.788, 10.41, 24.868], [8.714, 6.338, 21.241], [0.044, 5.122, 22.92], [3.397, 9.007, 19.126], [0.04, 9.117, 24.499], [1.789, 6.529, 23.404], [0.037, 10.371, 22.915], [1.754, 8.933, 21.04], [9.16, 7.439, 17.266], [3.538, 10.366, 22.913], [0.04, 3.865, 24.501], [7.041, 2.392, 23.109], [1.788, 2.716, 24.924], [5.351, 6.001, 21.404], [8.596, 7.67, 19.239], [4.093, 1.477, 19.275], [6.912, 6.7, 19.536], [8.791, 7.966, 24.926], [8.39, 2.294, 17.659], [5.289, 10.407, 24.869], [7.093, 10.116, 20.697], [0.041, 7.648, 23.109], [1.825, 6.15, 21.163], [1.841, 1.039, 21.06], [8.788, 10.408, 24.873], [3.477, 10.157, 20.731], [8.791, 1.28, 23.398], [3.54, 9.115, 24.497], [0.122, 10.234, 20.762], [1.79, 7.969, 24.927], [5.122, 1.165, 21.349], [4.667, 4.625, 15.821], [7.042, 10.365, 22.913], [3.539, 7.641, 23.111], [8.894, 9.047, 20.709], [10.326, 10.359, 16.582], [5.318, 9.162, 20.76], [8.834, 2.456, 19.69], [0.039, 2.399, 23.106], [1.585, 2.352, 19.097], [5.994, 6.795, 17.26], [7.041, 7.642, 23.11], [8.787, 5.157, 24.87], [1.916, 7.567, 19.425], [8.754, 1.013, 21.252], [10.393, 1.202, 19.383], [5.29, 2.715, 24.923], [3.536, 5.114, 22.917], [10.382, 5.173, 20.804], [8.697, 3.845, 21.153], [7.037, 5.116, 22.915], [3.539, 2.392, 23.11], [5.288, 5.157, 24.873], [3.538, 3.864, 24.5], [8.791, 2.716, 24.926], [1.787, 1.281, 23.395], [4.415, 8.682, 16.829], [5.29, 7.966, 24.924], [7.04, 3.863, 24.498], [1.79, 5.158, 24.88], [5.843, 7.206, 14.278], [7.523, 4.107, 18.915], [0.942, 10.063, 17.468], [1.641, 3.629, 17.326], [10.211, 5.222, 16.669], [1.924, 8.905, 16.914], [6.721, 1.505, 19.691], [1.773, 6.131, 17.821], [3.28, 10.28, 15.199], [0.028, 3.69, 19.449], [2.874, 7.756, 15.033], [5.326, 3.538, 20.407], [1.295, 5.044, 16.906], [2.804, 2.822, 14.426], [4.184, 2.674, 16.038], [7.088, 9.143, 18.887], [1.908, 0.708, 17.878], [7.282, 3.344, 17.528], [5.289, 2.037, 20.047], [3.977, 2.613, 12.838], [1.87, 5.306, 15.482], [7.447, 4.266, 16.355], [3.229, 9.022, 15.954], [9.534, 6.588, 16.073], [3.794, 6.569, 19.389], [2.58, 3.62, 20.207], [0.542, 9.253, 18.812]]}, "structure_after_r2SCAN": {"cell_angstrom": [10.5, 10.5, 30.0], "elements": "Si O Si Si Si O O O O Si O O Si O O O O O Si O O Si O O Si Si O Si O Si O O O O Si O O Si O Si O O O Si Si O Si Si Si O Si O O O Si O O O O O O O O Si O O O O O Si O O O Hf Hf Hf Hf Hf Hf O Hf O Hf O O O O O Hf Hf O O O O Hf O O O Hf O O O O O Hf O O O O Hf Hf Hf Hf O O O O O O O O Hf O Hf O O O Hf O O O O Hf O O O O Hf O Hf O O Hf O O O P O O O O O O O O O P O Po O O P P Po O O P P O O O", "tags": "111101100011101111100011001001100010010001111001001111000110010000110111121221211111212122211222211112121211212212112211112112211122112222221222111111111111111111111111111", "positions_angstrom": [[8.944, 8.578, 11.699], [9.632, 10.048, 11.837], [6.264, 7.661, 12.792], [2.472, 7.574, 9.361], [8.864, 7.868, 6.232], [-0.061, 2.091, 11.767], [0.388, 4.842, 11.64], [5.533, 2.681, 6.569], [7.373, 4.471, 5.929], [2.384, 2.802, 8.785], [1.585, 6.696, 13.243], [8.562, 3.688, 10.324], [5.582, 5.011, 11.641], [10.433, 10.126, 8.46], [5.206, 10.42, 10.422], [8.939, 1.132, 9.73], [8.462, 8.467, 10.166], [3.451, 1.819, 9.568], [7.561, 7.574, 9.182], [9.747, 3.645, 5.28], [7.304, 3.575, 8.373], [9.928, 2.061, 5.66], [6.523, 6.246, 12.029], [9.991, 7.373, 11.957], [4.35, 5.27, 8.689], [6.373, 3.944, 7.08], [3.332, 8.818, 9.954], [0.784, 9.171, 7.448], [3.167, 4.187, 8.57], [0.782, 6.405, 11.839], [2.33, 3.099, 11.91], [6.188, 0.344, 5.55], [8.029, 0.079, 7.396], [1.421, 7.861, 8.133], [0.896, 3.311, 11.282], [2.064, 2.247, 7.321], [4.922, 0.519, 7.903], [7.276, 2.736, 10.867], [10.311, 8.581, 6.311], [8.949, 4.845, 6.062], [3.718, 6.763, 8.768], [0.127, 7.671, 15.328], [7.668, 8.479, 12.683], [8.436, 4.576, 8.944], [4.922, 1.138, 9.421], [1.906, 10.106, 6.764], [2.13, 1.106, 6.188], [9.298, 1.046, 11.336], [5.07, 1.144, 6.403], [5.334, 5.141, 7.42], [4.917, 8.844, 10.386], [4.35, 4.794, 12.677], [6.107, 2.143, 9.876], [7.828, 5.99, 9.439], [7.746, 10.481, 5.79], [3.649, 1.097, 5.604], [9.071, 6.394, 5.557], [5.131, 5.058, 10.091], [6.445, 3.669, 11.883], [9.815, 1.931, 7.289], [0.899, 1.515, 5.189], [5.382, 2.749, 14.805], [9.45, 4.824, 7.619], [9.256, 0.728, 8.228], [8.181, 7.773, 7.717], [7.981, 8.925, 5.35], [1.688, 6.836, 10.565], [7.87, 1.597, 11.863], [8.751, 1.072, 5.073], [1.604, 7.151, 14.77], [6.015, 8.052, 9.427], [1.055, 3.094, 9.654], [10.338, 7.25, 19.769], [6.947, 9.552, 24.726], [5.165, 8.459, 18.827], [8.697, 6.968, 23.628], [5.194, 1.717, 23.625], [3.537, 5.615, 21.009], [5.194, 6.966, 23.629], [5.079, 8.351, 11.913], [6.969, 5.595, 20.979], [5.787, 3.234, 17.847], [6.199, 6.295, 15.878], [8.306, 6.742, 15.369], [1.693, 10.847, 25.096], [8.617, 6.803, 21.487], [-0.05, 5.56, 23.148], [3.297, 9.498, 19.313], [-0.054, 9.555, 24.727], [1.694, 6.967, 23.632], [-0.058, 10.809, 23.143], [1.673, 9.396, 21.264], [9.158, 7.938, 17.402], [3.443, 10.804, 23.141], [-0.054, 4.303, 24.729], [6.946, 2.83, 23.337], [1.693, 3.153, 25.153], [5.261, 6.47, 21.626], [8.494, 8.173, 19.357], [4.016, 1.942, 19.491], [6.839, 7.193, 19.756], [8.696, 8.404, 25.154], [8.301, 2.761, 17.915], [5.194, 10.845, 25.098], [7.004, 10.57, 20.909], [-0.054, 8.085, 23.337], [1.732, 6.61, 21.379], [1.759, 1.501, 21.286], [8.693, 10.846, 25.102], [3.39, 10.621, 20.945], [8.696, 1.717, 23.627], [3.446, 9.553, 24.726], [0.036, 10.697, 20.978], [1.695, 8.407, 25.156], [5.022, 1.628, 21.575], [4.583, 5.156, 16.092], [6.947, 10.803, 23.142], [3.444, 8.079, 23.34], [8.808, 9.518, 20.858], [10.181, 10.906, 16.862], [5.228, 9.626, 20.964], [8.753, 2.931, 19.935], [-0.055, 2.837, 23.334], [1.498, 2.848, 19.298], [6.04, 7.361, 17.426], [6.946, 8.08, 23.338], [8.692, 5.595, 25.099], [1.829, 8.05, 19.64], [8.667, 1.462, 21.479], [10.322, 1.687, 19.628], [5.195, 3.153, 25.151], [3.441, 5.552, 23.146], [10.28, 5.67, 21.028], [8.6, 4.319, 21.386], [6.943, 5.554, 23.143], [3.444, 2.83, 23.338], [5.193, 5.594, 25.101], [3.444, 4.302, 24.729], [8.697, 3.154, 25.155], [1.692, 1.719, 23.624], [4.227, 9.008, 16.981], [5.196, 8.404, 25.152], [6.945, 4.301, 24.727], [1.695, 5.596, 25.108], [5.799, 7.416, 14.291], [7.444, 4.598, 19.144], [0.846, 10.577, 17.666], [1.57, 4.144, 17.536], [10.167, 5.71, 16.823], [1.778, 9.432, 17.018], [6.639, 1.97, 19.941], [1.682, 6.644, 18.029], [3.273, 10.765, 15.389], [-0.052, 4.174, 19.691], [2.71, 8.288, 15.086], [5.247, 3.997, 20.643], [1.241, 5.556, 17.097], [2.786, 3.299, 14.608], [4.118, 3.213, 16.247], [6.979, 9.635, 19.072], [1.828, 1.211, 18.072], [7.194, 3.81, 17.772], [5.202, 2.502, 20.274], [3.979, 2.81, 13.101], [1.86, 5.809, 15.692], [7.37, 4.72, 16.59], [3.101, 9.483, 16.088], [9.485, 7.061, 16.212], [3.717, 7.05, 19.602], [2.527, 4.095, 20.389], [0.496, 9.746, 19.014]]}, "run_times": ["melt and quench of 2 cells with the learned potential PET-MAD, 64 runs (171 atoms): 2,550 to 6,141 s each on 4 vCPUs (AMD EPYC, Intel Xeon).", "r²SCAN relaxation, 126 runs (171 atoms): 370 to 3,231 s each on 16 vCPUs (AMD EPYC, Intel Xeon).", "HSE06 single point, 4 runs (171 atoms): 713 to 1,000 s each on 16 vCPUs (AMD EPYC)."]}